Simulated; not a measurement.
{"formula": "Co3Si", "space_group": "Pmmn", "property": "Bader charges", "method": {"name": "r²SCAN, with Bader's analysis of the density", "program": "our DFT code", "known_error": "In our tests on over 100 crystals, our DFT code's and VASP's mean charges of an element differed by 0.01 e in the median, and by about 0.3 e at most, in perchlorates, where our DFT code's match a calculation with all the electrons."}, "notes": ["Sites are numbered by element in the order of the structure's list, and are given only where an element's atoms differ by 0.05 e or more.", "A Bader charge is not an oxidation state: in a salt it's usually smaller, and in an alloy it also counts how the atoms share the space.", "Our own script averages the atoms' charges, and gives any maximum of the density on a bond between two like atoms of a non-metal or metalloid to those atoms.", "Electrons between the atoms, as in an electride, count as an atom's unless the density has a maximum there.", "The remaining notes are on the crystal's structure and ground state.", "r²SCAN puts the magnetic metals Cr, Fe and Co too low in energy beside many of their compounds, so one that has been made can seem unstable, most of all where that element is among its competing phases.", "r²SCAN can give a metal moments that are too large, or that the real one lacks, and can choose the wrong order."], "values": {"mean_charges_e": {"Co": -0.06, "Si": 0.17}, "charges_of_unlike_sites_e": {"Co1": -0.12, "Co2": -0.02}, "mean_basin_volumes_Å3": {"Co": 10.3, "Si": 11.3}}, "structure": {"origin_choice": 2, "cell": {"a": 4.011, "b": 4.878, "c": 4.319}, "sites": [["Co", "2a", 0.25, 0.25, 0.1513], ["Co", "4e", 0.25, 0.0022, 0.6569], ["Si", "2b", 0.25, 0.75, 0.1627]], "relaxed_in": "r²SCAN", "starting_structure": "a calculated one from the Alexandria database"}, "ground_state": {"method": "r²SCAN", "program": "our DFT code", "energy_above_hull_meV_per_atom": 81, "magnetic_order": "ferromagnetic"}, "notes_on_the_results": {"notes": ["The remaining notes are on the crystal's structure and ground state.", "Another structure of this formula, one built by analogy with a form of Fe₃Si, in space group Fm-3m, lies 81 meV per atom below the crystal."]}, "run_times": {"this_property": ["Our DFT code, r²SCAN single point with Bader charges (8 atoms, 1,008 k-points, spin-polarised): 42 s on 16 vCPUs (AMD EPYC)."]}}